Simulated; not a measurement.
{"material": "Al₀.₁₂₅Ga₀.₈₇₅N/Al₀.₂₅Ga₀.₇₅N on GaN(0001)", "family": "junctions of wurtzite nitrides and oxides", "design": {"substrate": "GaN", "face": "0001", "first": "Al0.125Ga0.875N", "second": "Al0.25Ga0.75N"}, "junction": "Al₀.₁₂₅Ga₀.₈₇₅N/Al₀.₂₅Ga₀.₇₅N on GaN(0001)", "substrate": "GaN", "face": "0001", "method": "VASP. Each layer is strained to the substrate's lattice and relaxed in r²SCAN+rVV10. Its band edges are HSE06's, plus the shift that spin–orbit coupling gives the valence edge in r²SCAN. A superlattice of the two, relaxed in r²SCAN, lines them up. An alloy's conduction edge is the centre of its lowest unfolded valley.", "check_against_measurements": {"summary": "Against ten measured wurtzite junctions, all with GaN or ZnO as one side, changes in the barrier for holes were worse than predicting none. That comes from ScAlN on GaN, which missed a second-hand value (Jin et al., 2020, as quoted by Lonergan et al., 2026) by 0.79 eV. Our DFT code gives the same barrier within 0.01, and the cause is unchecked. Scandium was left out of these rules after that was seen. The other nine missed by 0.07 on average, where their measured barriers average only 0.11 and none is over 0.25, so they miss the bar too. Of four barriers for electrons, two came out at about half the measured value, and one at over twice it. Larger barriers are unchecked, and the gaps weren't scored.", "properties": {"barrier for electrons": {"bar": "missed, with only four measured junctions against the six needed, which were 0.18 eV off on barriers that average 0.33", "least_change_taken_as_resolved": "0.35 eV"}, "barrier for holes": {"bar": "missed, with an error in a change of 0.25 eV, or 0.09 without one junction with scandium, where predicting no change has 0.17 and the bar is half of that", "least_change_taken_as_resolved": "0.35 eV"}}, "failed": {"barrier for holes, counting one junction with scandium, which was then left out of the family": "an error in a change of 0.25 eV, against a bar of 0.09 and 0.17 for predicting no change"}}, "limits": "The atoms are at rest and the interfaces abrupt. Each layer is taken as coherent and uniform, whether or not it could be grown so. This method's gaps are mostly too small, by up to about 0.3 eV in cubic III–V compounds, 0.5 in cubic II–VI ones and 0.9 in ZnO, so it can close a narrow gap that is really open. On this polar face the layers' polarisation gives them fields. The barriers are the steps at the interfaces, without those. An alloy's small cell can split its top valence bands without any strain, which lifts its valence edge. The small cell also mixes the valleys, so the conduction edge can lie 0.3 eV above the cell's lowest level, and is then uncertain by about 0.1. The line-up is the mean over two cuts of the alloy's cell, of which the first is shown.", "definition": "A barrier is the step in energy that a carrier meets in passing from the first layer into the second, as the mean of the superlattice's two interfaces. For electrons it is the second layer's conduction edge less the first's, and for holes the first layer's valence edge less the second's.", "barriers_eV": {"HSE06": {"electrons": 0.141, "holes": 0.076}, "HSE06 with spin–orbit coupling": {"electrons": 0.141, "holes": 0.076}}, "alignment_as_calculated": "of type I, with both carriers in the first layer, though its smaller barrier is near enough to zero for the method's error to change the type", "fields_along_0001_in_the_superlattices_layers_MV_per_cm": [-0.7, 0.5], "first_layer": {"material": "Al0.125Ga0.875N", "cell": "one special quasirandom structure of 32 atoms", "unstrained_a_by_Vegards_law_A": 3.172, "mean_strain_in_plane_percent": 0.32, "strain_along_growth_axis_percent": -0.09, "mean_tensile_stress_in_plane_GPa": 1.6, "mean_bond_lengths_A": {"Al–N": 1.899, "Ga–N": 1.949}, "band_gap_eV": {"HSE06": 3.467, "HSE06 with spin–orbit coupling": 3.466}, "HSE06_valleys_above_conduction_edge_eV": {"Γ": [0.0], "U": [2.03, 2.03, 2.03], "K": [2.87], "M": [2.89, 2.9, 2.89]}, "r2SCAN_splitting_of_top_two_valence_bands_by_strain_and_the_cells_low_symmetry_eV": 0.006, "structure_before_relaxing": {"cell_A": [[6.364, 0.0, 0.0], [-3.182, 5.511, 0.0], [0.0, 0.0, 10.291]], "symbols": ["Al", "N", "Ga", "N", "Ga", "N", "Ga", "N", "Ga", "N", "Al", "N", "Ga", "N", "Ga", "N", "Ga", "N", "Ga", "N", "Ga", "N", "Ga", "N", "Ga", "N", "Ga", "N", "Ga", "N", "Ga", "N"], "positions_A": [[0.0, 1.837, 1.286], [0.0, 1.837, 3.216], [1.591, 0.919, 3.859], [1.591, 0.919, 0.643], [0.0, 1.837, 6.432], [0.0, 1.837, 8.361], [1.591, 0.919, 9.004], [1.591, 0.919, 5.788], [-1.591, 4.593, 1.286], [-1.591, 4.593, 3.216], [0.0, 3.674, 3.859], [0.0, 3.674, 0.643], [-1.591, 4.593, 6.432], [-1.591, 4.593, 8.361], [0.0, 3.674, 9.004], [0.0, 3.674, 5.788], [3.182, 1.837, 1.286], [3.182, 1.837, 3.216], [4.773, 0.919, 3.859], [4.773, 0.919, 0.643], [3.182, 1.837, 6.432], [3.182, 1.837, 8.361], [4.773, 0.919, 9.004], [4.773, 0.919, 5.788], [1.591, 4.593, 1.286], [1.591, 4.593, 3.216], [3.182, 3.674, 3.859], [3.182, 3.674, 0.643], [1.591, 4.593, 6.432], [1.591, 4.593, 8.361], [3.182, 3.674, 9.004], [3.182, 3.674, 5.788]]}, "structure_after_relaxing": {"cell_A": [[6.364, 0.0, 0.0], [-3.182, 5.511, 0.0], [0.0, 0.0, 10.3]], "symbols": ["Al", "N", "Ga", "N", "Ga", "N", "Ga", "N", "Ga", "N", "Al", "N", "Ga", "N", "Ga", "N", "Ga", "N", "Ga", "N", "Ga", "N", "Ga", "N", "Ga", "N", "Ga", "N", "Ga", "N", "Ga", "N"], "positions_A": [[0.0, 1.84, 1.289], [-0.0, 1.879, 3.19], [1.584, 0.922, 3.846], [1.553, 0.937, 0.676], [0.0, 1.844, 6.422], [-0.0, 1.839, 8.37], [1.587, 0.919, 9.016], [1.589, 0.919, 5.796], [-1.587, 4.592, 1.289], [-1.556, 4.574, 3.244], [-0.0, 3.668, 3.84], [0.0, 3.633, 0.67], [-1.582, 4.589, 6.421], [-1.586, 4.593, 8.376], [-0.0, 3.671, 9.018], [-0.0, 3.671, 5.739], [3.182, 1.836, 1.28], [3.182, 1.838, 3.225], [4.78, 0.922, 3.846], [4.811, 0.937, 0.676], [3.182, 1.835, 6.431], [3.182, 1.834, 8.385], [4.777, 0.919, 9.016], [4.775, 0.919, 5.796], [1.587, 4.592, 1.289], [1.556, 4.574, 3.244], [3.182, 3.676, 3.855], [3.182, 3.677, 0.654], [1.582, 4.589, 6.421], [1.586, 4.593, 8.376], [3.182, 3.676, 9.005], [3.182, 3.674, 5.805]]}}, "second_layer": {"material": "Al0.25Ga0.75N", "cell": "one special quasirandom structure of 32 atoms", "unstrained_a_by_Vegards_law_A": 3.162, "mean_strain_in_plane_percent": 0.63, "strain_along_growth_axis_percent": -0.18, "mean_tensile_stress_in_plane_GPa": 3.1, "mean_bond_lengths_A": {"Al–N": 1.901, "Ga–N": 1.952}, "band_gap_eV": {"HSE06": 3.684, "HSE06 with spin–orbit coupling": 3.683}, "HSE06_valleys_above_conduction_edge_eV": {"Γ": [0.0], "U": [1.89, 1.89, 1.88], "K": [2.65], "M": [2.69, 2.66, 2.66]}, "r2SCAN_splitting_of_top_two_valence_bands_by_strain_and_the_cells_low_symmetry_eV": 0.035, "structure_before_relaxing": {"cell_A": [[6.364, 0.0, 0.0], [-3.182, 5.511, 0.0], [0.0, 0.0, 10.217]], "symbols": ["Al", "N", "Ga", "N", "Ga", "N", "Ga", "N", "Ga", "N", "Al", "N", "Ga", "N", "Ga", "N", "Ga", "N", "Ga", "N", "Al", "N", "Ga", "N", "Ga", "N", "Ga", "N", "Al", "N", "Ga", "N"], "positions_A": [[0.0, 1.837, 1.277], [0.0, 1.837, 3.193], [1.591, 0.919, 3.831], [1.591, 0.919, 0.639], [0.0, 1.837, 6.386], [0.0, 1.837, 8.302], [1.591, 0.919, 8.94], [1.591, 0.919, 5.747], [-1.591, 4.593, 1.277], [-1.591, 4.593, 3.193], [0.0, 3.674, 3.831], [0.0, 3.674, 0.639], [-1.591, 4.593, 6.386], [-1.591, 4.593, 8.302], [0.0, 3.674, 8.94], [0.0, 3.674, 5.747], [3.182, 1.837, 1.277], [3.182, 1.837, 3.193], [4.773, 0.919, 3.831], [4.773, 0.919, 0.639], [3.182, 1.837, 6.386], [3.182, 1.837, 8.302], [4.773, 0.919, 8.94], [4.773, 0.919, 5.747], [1.591, 4.593, 1.277], [1.591, 4.593, 3.193], [3.182, 3.674, 3.831], [3.182, 3.674, 0.639], [1.591, 4.593, 6.386], [1.591, 4.593, 8.302], [3.182, 3.674, 8.94], [3.182, 3.674, 5.747]]}, "structure_after_relaxing": {"cell_A": [[6.364, 0.0, 0.0], [-3.182, 5.511, 0.0], [0.0, 0.0, 10.238]], "symbols": ["Al", "N", "Ga", "N", "Ga", "N", "Ga", "N", "Ga", "N", "Al", "N", "Ga", "N", "Ga", "N", "Ga", "N", "Ga", "N", "Al", "N", "Ga", "N", "Ga", "N", "Ga", "N", "Al", "N", "Ga", "N"], "positions_A": [[-0.002, 1.839, 1.278], [-0.004, 1.877, 3.183], [1.586, 0.923, 3.83], [1.555, 0.938, 0.673], [0.0, 1.843, 6.38], [-0.0, 1.839, 8.323], [1.593, 0.923, 8.95], [1.625, 0.94, 5.781], [-1.59, 4.59, 1.278], [-1.56, 4.571, 3.239], [0.001, 3.669, 3.828], [0.002, 3.634, 0.667], [-1.582, 4.59, 6.378], [-1.586, 4.593, 8.329], [0.007, 3.675, 8.951], [0.037, 3.692, 5.725], [3.183, 1.837, 1.269], [3.184, 1.839, 3.212], [4.776, 0.92, 3.839], [4.809, 0.936, 0.664], [3.184, 1.836, 6.385], [3.182, 1.833, 8.281], [4.771, 0.915, 8.94], [4.74, 0.9, 5.8], [1.589, 4.593, 1.28], [1.558, 4.574, 3.233], [3.179, 3.674, 3.85], [3.179, 3.676, 0.641], [1.586, 4.591, 6.372], [1.585, 4.593, 8.271], [3.175, 3.673, 8.927], [3.148, 3.654, 5.81]]}}, "superlattice_before_relaxing": {"cell_A": [[6.364, 0.0, 0.0], [-3.182, 5.511, 0.0], [0.0, 0.0, 30.807]], "symbols": ["Al", "N", "Ga", "N", "Ga", "N", "Ga", "N", "Ga", "N", "Al", "N", "Ga", "N", "Ga", "N", "Ga", "N", "Ga", "N", "Ga", "N", "Ga", "N", "Ga", "N", "Ga", "N", "Ga", "N", "Ga", "N", "Al", "N", "Ga", "N", "Ga", "N", "Al", "N", "Ga", "N", "Ga", "N", "Ga", "N", "Ga", "N", "Al", "N", "Ga", "N", "Ga", "N", "Ga", "N", "Ga", "N", "Al", "N", "Ga", "N", "Ga", "N", "Ga", "N", "Ga", "N", "Al", "N", "Ga", "N", "Ga", "N", "Ga", "N", "Al", "N", "Ga", "N", "Al", "N", "Ga", "N", "Ga", "N", "Al", "N", "Ga", "N", "Ga", "N", "Ga", "N", "Ga", "N"], "positions_A": [[0.0, 1.84, 1.289], [0.0, 1.879, 3.19], [1.584, 0.922, 3.846], [1.553, 0.937, 0.676], [0.0, 1.844, 6.422], [0.0, 1.839, 8.37], [1.587, 0.919, 9.016], [1.589, 0.919, 5.796], [-1.587, 4.592, 1.289], [-1.556, 4.574, 3.244], [0.0, 3.668, 3.84], [0.0, 3.633, 0.67], [-1.582, 4.589, 6.421], [-1.586, 4.593, 8.376], [0.0, 3.671, 9.018], [0.0, 3.671, 5.739], [3.182, 1.836, 1.28], [3.182, 1.838, 3.225], [4.78, 0.922, 3.846], [4.811, 0.937, 0.676], [3.182, 1.835, 6.431], [3.182, 1.834, 8.385], [4.777, 0.919, 9.016], [4.775, 0.919, 5.796], [1.587, 4.592, 1.289], [1.556, 4.574, 3.244], [3.182, 3.676, 3.855], [3.182, 3.677, 0.654], [1.582, 4.589, 6.421], [1.586, 4.593, 8.376], [3.182, 3.676, 9.005], [3.182, 3.674, 5.805], [0.0, 1.84, 11.589], [0.0, 1.879, 13.49], [1.584, 0.922, 14.146], [1.553, 0.937, 10.976], [-1.587, 4.592, 11.59], [-1.556, 4.574, 13.545], [0.0, 3.668, 14.14], [0.0, 3.633, 10.97], [3.182, 1.836, 11.58], [3.182, 1.838, 13.525], [4.78, 0.922, 14.146], [4.811, 0.937, 10.976], [1.587, 4.592, 11.59], [1.556, 4.574, 13.545], [3.182, 3.676, 14.155], [3.182, 3.677, 10.955], [-0.002, 1.839, 16.728], [-0.004, 1.877, 18.634], [1.586, 0.923, 19.28], [1.555, 0.938, 16.123], [0.0, 1.843, 21.83], [-0.0, 1.839, 23.773], [1.593, 0.923, 24.4], [1.625, 0.94, 21.231], [-1.59, 4.59, 16.729], [-1.56, 4.571, 18.689], [0.001, 3.669, 19.279], [0.002, 3.634, 16.117], [-1.582, 4.59, 21.829], [-1.586, 4.593, 23.779], [0.007, 3.675, 24.402], [0.037, 3.692, 21.176], [3.183, 1.837, 16.72], [3.184, 1.839, 18.663], [4.776, 0.92, 19.29], [4.809, 0.936, 16.114], [3.184, 1.836, 21.835], [3.182, 1.833, 23.732], [4.771, 0.915, 24.391], [4.74, 0.9, 21.251], [1.589, 4.593, 16.731], [1.558, 4.574, 18.684], [3.179, 3.674, 19.3], [3.179, 3.676, 16.092], [1.586, 4.591, 21.822], [1.585, 4.593, 23.721], [3.175, 3.673, 24.378], [3.148, 3.654, 21.26], [-0.002, 1.839, 26.966], [-0.004, 1.877, 28.872], [1.586, 0.923, 29.518], [1.555, 0.938, 26.361], [-1.59, 4.59, 26.967], [-1.56, 4.571, 28.927], [0.001, 3.669, 29.517], [0.002, 3.634, 26.355], [3.183, 1.837, 26.958], [3.184, 1.839, 28.901], [4.776, 0.92, 29.528], [4.809, 0.936, 26.352], [1.589, 4.593, 26.968], [1.558, 4.574, 28.922], [3.179, 3.674, 29.538], [3.179, 3.676, 26.33]]}, "superlattice_after_relaxing": {"cell_A": [[6.364, 0.0, 0.0], [-3.182, 5.511, 0.0], [0.0, 0.0, 30.807]], "symbols": ["Al", "N", "Ga", "N", "Ga", "N", "Ga", "N", "Ga", "N", "Al", "N", "Ga", "N", "Ga", "N", "Ga", "N", "Ga", "N", "Ga", "N", "Ga", "N", "Ga", "N", "Ga", "N", "Ga", "N", "Ga", "N", "Al", "N", "Ga", "N", "Ga", "N", "Al", "N", "Ga", "N", "Ga", "N", "Ga", "N", "Ga", "N", "Al", "N", "Ga", "N", "Ga", "N", "Ga", "N", "Ga", "N", "Al", "N", "Ga", "N", "Ga", "N", "Ga", "N", "Ga", "N", "Al", "N", "Ga", "N", "Ga", "N", "Ga", "N", "Al", "N", "Ga", "N", "Al", "N", "Ga", "N", "Ga", "N", "Al", "N", "Ga", "N", "Ga", "N", "Ga", "N", "Ga", "N"], "positions_A": [[-0.0, 1.846, 1.282], [-0.0, 1.884, 3.185], [1.583, 0.922, 3.84], [1.551, 0.938, 0.677], [-0.0, 1.844, 6.422], [-0.0, 1.839, 8.376], [1.586, 0.919, 9.024], [1.588, 0.92, 5.794], [-1.58, 4.587, 1.279], [-1.553, 4.572, 3.238], [-0.0, 3.669, 3.842], [-0.0, 3.627, 0.613], [-1.584, 4.59, 6.421], [-1.587, 4.593, 8.381], [-0.0, 3.671, 9.025], [-0.0, 3.672, 5.741], [3.182, 1.834, 1.278], [3.182, 1.837, 3.224], [4.78, 0.922, 3.84], [4.813, 0.938, 0.679], [3.182, 1.835, 6.43], [3.182, 1.834, 8.39], [4.777, 0.919, 9.024], [4.775, 0.92, 5.794], [1.579, 4.587, 1.278], [1.552, 4.572, 3.238], [3.182, 3.678, 3.847], [3.182, 3.676, 0.664], [1.583, 4.59, 6.421], [1.586, 4.593, 8.381], [3.182, 3.676, 9.014], [3.182, 3.675, 5.802], [-0.0, 1.84, 11.598], [0.0, 1.88, 13.498], [1.578, 0.923, 14.166], [1.553, 0.937, 10.988], [-1.586, 4.593, 11.604], [-1.554, 4.575, 13.563], [-0.001, 3.664, 14.158], [-0.0, 3.633, 10.981], [3.181, 1.834, 11.596], [3.181, 1.834, 13.547], [4.785, 0.923, 14.165], [4.81, 0.937, 10.988], [1.586, 4.592, 11.604], [1.553, 4.574, 13.563], [3.182, 3.678, 14.164], [3.182, 3.677, 10.97], [-0.002, 1.845, 16.727], [-0.003, 1.881, 18.631], [1.586, 0.923, 19.276], [1.55, 0.936, 16.126], [0.0, 1.843, 21.824], [0.0, 1.84, 23.767], [1.594, 0.923, 24.394], [1.625, 0.941, 21.226], [-1.581, 4.585, 16.726], [-1.556, 4.57, 18.687], [0.002, 3.67, 19.28], [-0.001, 3.626, 16.06], [-1.583, 4.591, 21.823], [-1.586, 4.593, 23.773], [0.007, 3.676, 24.395], [0.037, 3.693, 21.174], [3.183, 1.834, 16.721], [3.184, 1.838, 18.663], [4.776, 0.919, 19.287], [4.813, 0.937, 16.122], [3.184, 1.837, 21.83], [3.183, 1.835, 23.726], [4.771, 0.915, 24.386], [4.74, 0.899, 21.247], [1.58, 4.587, 16.722], [1.554, 4.572, 18.677], [3.178, 3.675, 19.295], [3.182, 3.676, 16.109], [1.587, 4.591, 21.821], [1.587, 4.593, 23.717], [3.176, 3.673, 24.377], [3.147, 3.654, 21.255], [-0.0, 1.841, 26.958], [-0.001, 1.88, 28.858], [1.579, 0.923, 29.525], [1.556, 0.939, 26.354], [-1.586, 4.593, 26.963], [-1.554, 4.575, 28.922], [-0.0, 3.664, 29.519], [0.003, 3.635, 26.348], [3.183, 1.835, 26.96], [3.183, 1.835, 28.908], [4.785, 0.924, 29.527], [4.809, 0.936, 26.348], [1.587, 4.594, 26.969], [1.554, 4.575, 28.926], [3.183, 3.678, 29.526], [3.18, 3.676, 26.331]]}, "run_times": ["r²SCAN+rVV10 relaxation of a strained layer in VASP, 2 runs (32 atoms): 1,285 to 1,412 s each on 16 vCPUs (AMD EPYC).", "r²SCAN and HSE06 levels of a strained layer in VASP, 2 runs (32 atoms): 2,444 to 2,691 s each on 16 vCPUs (AMD EPYC, Intel Xeon).", "r²SCAN levels of a strained layer, without and with spin–orbit coupling, in VASP, 2 runs (32 atoms): 847 to 875 s each on 16 vCPUs (Intel Xeon).", "r²SCAN relaxation of the superlattice in VASP, 2 runs (96 atoms): 872 to 983 s each on 60 vCPUs (Intel Xeon)."]}